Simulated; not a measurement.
{"formula": "RbVOF3", "space_group": "Pbam", "property": "altermagnetism and spin splitting", "method": {"name": "r²SCAN+U (U = 1 eV on V)", "program": "dft", "known_error": "Its classing of a given order agreed with a second analysis for all 137 antiferromagnets in our tests, so it is as sure as the calculated order and structure."}, "notes": ["The remaining notes are on the crystal's structure and ground state.", "In our tests on five chlorides and bromides, the gap in r²SCAN with a U was up to 1.5 eV too narrow. We have tested no fluoride, whose gap may be several eV too narrow.", "r²SCAN+U can choose the wrong magnetic order, or give one to a crystal that really has none.", "A U can give moments to a compound with one d electron that really has none, as it does the metal SrVO₃, and VO₂, whose ions really pair."], "structure": {"cell": {"a": 6.746, "b": 14.847, "c": 3.87}, "sites": [["Rb", "4g", 0.193, 0.1682, 0], ["V", "4h", 0.1569, 0.4127, 0.5], ["O", "4h", 0.1114, 0.891, 0.5], ["F", "4g", 0.1101, 0.4145, 0], ["F", "4h", 0.0325, 0.2985, 0.5], ["F", "4h", 0.1553, 0.5438, 0.5]], "relaxed_in": "r²SCAN+U (U = 1 eV on V)", "starting_structure": "a calculated one from the Materials Project"}, "values": {"is_altermagnet": false, "largest_spin_moment_within_a_sphere_μB": 0.73, "best_other_order_less_best_altermagnet_meV_per_magnetic_atom": -7.7}, "ground_state": {"method": "r²SCAN+U", "program": "dft", "energy_above_hull_meV_per_atom": 3, "magnetic_order": "antiferromagnetic"}, "notes_on_the_results": {"notes": ["In the calculated order, spins are parallel out to 3.35 Å, and opposed in all of the V–V pairs at 3.87 Å and in all at 5.12 Å. The real crystal's pattern can be another.", "It isn't an altermagnet, since a translation takes one spin's atoms to the other's, which makes the two spins' bands the same at every k-point. Of the orders that were searched, the best altermagnet lies 7.7 meV per V higher. That compares the best order of each sort on the structure and k-points of the search's rougher runs, and so leaves out what each gains by relaxing."]}}